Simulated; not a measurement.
{"material": "amorphous Hf₀.₆P₀.₄O₂.₂ on GaN", "family": "amorphous insulators on GaN and silicon carbide", "design": {"channel": "GaN", "host": "Hf", "guest": "P", "share": 0.4, "nitrogen": 0}, "what": "one cell of amorphous Hf₀.₆P₀.₄O₂.₂", "formula": "Hf18O66P12", "method": "Quenched from the melt with the learned potential PET-MAD, which also gave the vibrations, and relaxed with its cell in r²SCAN (our DFT code). The gap with vibrations is from one snapshot, so its difference from the gap at rest is noisy. A gap is at Γ. It passes over one filled level for every 20 anions, and up to as many empty ones that are spread over fewer than ten atoms. The optical permittivity is from r²SCAN in VASP.", "check_against_measurements": {"summary": "Barriers for holes were compared with 18 photoemission values from three groups, mostly of simple oxides on GaN. A change of insulator within one group's values was 0.63 eV off, against 1.03 eV for predicting no change, but among the metal oxides alone it was hardly better than predicting no change. Barriers for electrons failed the same check (1.6 eV off, no better than no change), and oxynitrides, the interface's own dipole and the other properties are unchecked.", "properties": {"barrier for holes": {"bar": "missed, with an error in a change of 0.63 eV, where 0.5 was allowed and predicting no change gives 1.03", "least_change_taken_as_resolved": "0.65 eV"}}, "failed": {"barrier for electrons": "an error in a change of 1.63 eV, against a bar of 0.50 and 1.60 for predicting no change"}}, "known_limit": "Against 12 measured cases on GaN and SiC, ten of this method's conduction edges were within about 0.8 eV, as often high as low. MgO's was about 3 eV too low, and that of an oxide of Al and Ti 1.5 eV too high. So a change in the barrier for electrons between insulators was no better than predicting none.", "caveats": ["By our own rule, a cell is partly crystallised if its cations' strongest Bragg peak is over half a perfect crystal's. Glassy ones have 0.15 to 0.4 of it, and some lie between.", "The hybrid's gaps of these glasses can miss those of real films by about 2 eV either way. Silica's is 9.9 eV against a measured 8.9 (Afanas'ev and Stesmans, 2000), and MgO's barriers on GaN are 2.3 eV for holes and 0.1 for electrons, against a measured 1.2 and 2.8 (Supardan and colleagues, 2019)."], "quench_ps": 14.1, "partly_crystallised": false, "density_g_cm3": 5.608, "optical_permittivity_zz": 3.04, "gap_ev": {"r2scan": 5.13, "hse06": 6.296, "dielectric_dependent_pbe0": 7.615, "dielectric_dependent_pbe0_with_vibrations": 7.449}, "cations": {"Hf": {"anions_around": 5.944, "median_bond_angstrom": 2.087}, "P": {"anions_around": 4.0, "median_bond_angstrom": 1.531}}, "largest_force_left_ev_angstrom": 0.047, "structure_from_learned_potential": {"lattice_angstrom": [[11.243, 0.0, 0.0], [0.0, 11.243, 0.0], [0.0, 0.0, 11.243]], "sites_fractional": [["O", 0.6101, 0.1826, 0.8918], ["O", 0.4935, 0.9, 0.7348], ["Hf", 0.4146, 0.779, 0.8256], ["Hf", 0.2201, 0.7108, 0.554], ["O", 0.2824, 0.8868, 0.9063], ["O", 0.2892, 0.6388, 0.8824], ["O", 0.2908, 0.3765, 0.2908], ["O", 0.2126, 0.5823, 0.6803], ["P", 0.9871, 0.9157, 0.5432], ["Hf", 0.1793, 0.8744, 0.0594], ["O", 0.7155, 0.9991, 0.979], ["P", 0.7901, 0.7787, 0.2043], ["O", 0.7913, 0.7373, 0.9275], ["Hf", 0.5342, 0.2948, 0.7716], ["O", 0.8318, 0.5011, 0.9386], ["O", 0.4365, 0.2454, 0.4031], ["Hf", 0.7512, 0.3991, 0.5359], ["O", 0.1443, 0.0054, 0.1634], ["O", 0.0029, 0.2201, 0.7423], ["O", 0.6802, 0.791, 0.1146], ["P", 0.3431, 0.7819, 0.2761], ["O", 0.2869, 0.8032, 0.6878], ["O", 0.8295, 0.154, 0.8536], ["Hf", 0.4482, 0.0569, 0.3148], ["P", 0.7071, 0.0861, 0.8832], ["O", 0.2607, 0.7477, 0.1724], ["Hf", 0.1762, 0.9345, 0.7554], ["O", 0.2758, 0.7798, 0.3958], ["O", 0.8479, 0.8967, 0.2313], ["O", 0.4726, 0.4324, 0.6577], ["O", 0.9236, 0.1987, 0.0613], ["O", 0.422, 0.6238, 0.5316], ["Hf", 0.142, 0.4259, 0.1947], ["P", 0.0091, 0.5348, 0.4589], ["P", 0.404, 0.3018, 0.2807], ["O", 0.8751, 0.8528, 0.507], ["O", 0.9632, 0.0206, 0.628], ["Hf", 0.3348, 0.1564, 0.5494], ["O", 0.6852, 0.3892, 0.0661], ["O", 0.2569, 0.2977, 0.6132], ["P", 0.2593, 0.3451, 0.93], ["P", 0.7018, 0.4731, 0.9628], ["Hf", 0.9544, 0.6354, 0.9952], ["P", 0.6725, 0.7315, 0.9875], ["O", 0.0537, 0.9514, 0.4296], ["O", 0.1942, 0.4368, 0.842], ["O", 0.2732, 0.0811, 0.386], ["O", 0.0745, 0.9989, 0.891], ["O", 0.0809, 0.8399, 0.6178], ["O", 0.9221, 0.1221, 0.276], ["O", 0.3944, 0.1913, 0.1991], ["O", 0.4826, 0.1596, 0.6637], ["O", 0.8632, 0.675, 0.1615], ["O", 0.3796, 0.3157, 0.878], ["P", 0.9325, 0.2285, 0.1936], ["Hf", 0.5741, 0.9925, 0.6161], ["O", 0.4978, 0.6389, 0.7402], ["O", 0.2637, 0.399, 0.0532], ["P", 0.4993, 0.5611, 0.6306], ["O", 0.7215, 0.7617, 0.3236], ["O", 0.6974, 0.0377, 0.7505], ["O", 0.8871, 0.2887, 0.5552], ["O", 0.5589, 0.7811, 0.9378], ["O", 0.6857, 0.3189, 0.4048], ["O", 0.1718, 0.2405, 0.9303], ["O", 0.3878, 0.9061, 0.2416], ["O", 0.62, 0.0245, 0.3019], ["O", 0.0662, 0.6172, 0.8452], ["O", 0.4553, 0.0188, 0.4891], ["O", 0.051, 0.5215, 0.084], ["O", 0.0702, 0.2635, 0.2086], ["O", 0.6195, 0.8455, 0.496], ["O", 0.0566, 0.4908, 0.3383], ["O", 0.5049, 0.3792, 0.2352], ["O", 0.6426, 0.5955, 0.0133], ["Hf", 0.7429, 0.9421, 0.3926], ["Hf", 0.8296, 0.1548, 0.6604], ["O", 0.6255, 0.5632, 0.5666], ["O", 0.6306, 0.4365, 0.8554], ["O", 0.0413, 0.7847, 0.0257], ["Hf", 0.1083, 0.0831, 0.3237], ["O", 0.8558, 0.3342, 0.2263], ["Hf", 0.0841, 0.2901, 0.5964], ["Hf", 0.6811, 0.4003, 0.2498], ["O", 0.4523, 0.701, 0.2927], ["Hf", 0.0114, 0.1588, 0.9082], ["O", 0.0908, 0.2041, 0.452], ["O", 0.8732, 0.5277, 0.4674], ["O", 0.0628, 0.6588, 0.4777], ["O", 0.0596, 0.4594, 0.5597], ["Hf", 0.5832, 0.6795, 0.4158], ["O", 0.6589, 0.5508, 0.3258], ["O", 0.2357, 0.0599, 0.6637], ["O", 0.6933, 0.2908, 0.6709], ["P", 0.1917, 0.5755, 0.8147], ["O", 0.7354, 0.0603, 0.5311]]}, "structure_after_r2scan": {"lattice_angstrom": [[10.886, 0.094, 0.15], [0.094, 11.384, 0.08], [0.15, 0.08, 11.091]], "sites_fractional": [["O", 0.5954, 0.1815, 0.8907], ["O", 0.5024, 0.8906, 0.7253], ["Hf", 0.4138, 0.779, 0.8228], ["Hf", 0.2351, 0.7104, 0.5452], ["O", 0.278, 0.8834, 0.9031], ["O", 0.2819, 0.6343, 0.8757], ["O", 0.267, 0.3593, 0.2863], ["O", 0.2192, 0.5736, 0.6673], ["P", 0.9752, 0.9058, 0.5609], ["Hf", 0.1654, 0.8785, 0.0538], ["O", 0.6953, 0.9966, 0.9831], ["P", 0.8054, 0.7797, 0.1966], ["O", 0.7838, 0.7323, 0.9254], ["Hf", 0.521, 0.2898, 0.7629], ["O", 0.8171, 0.499, 0.9184], ["O", 0.427, 0.2467, 0.4042], ["Hf", 0.7583, 0.4054, 0.5475], ["O", 0.1271, 0.9997, 0.1748], ["O", 0.0087, 0.217, 0.7531], ["O", 0.68, 0.7826, 0.1228], ["P", 0.3562, 0.799, 0.2681], ["O", 0.2847, 0.7983, 0.687], ["O", 0.8239, 0.1505, 0.8646], ["Hf", 0.4647, 0.0652, 0.3053], ["P", 0.6946, 0.0844, 0.8863], ["O", 0.2711, 0.7667, 0.1661], ["Hf", 0.1617, 0.927, 0.7553], ["O", 0.2844, 0.8007, 0.3908], ["O", 0.8663, 0.8973, 0.2012], ["O", 0.4821, 0.437, 0.6454], ["O", 0.9076, 0.1816, 0.0823], ["O", 0.4288, 0.6328, 0.5276], ["Hf", 0.1225, 0.4102, 0.1791], ["P", 0.023, 0.5355, 0.4404], ["P", 0.3972, 0.3079, 0.2825], ["O", 0.8591, 0.8432, 0.5405], ["O", 0.9709, 0.0003, 0.6616], ["Hf", 0.3236, 0.147, 0.5437], ["O", 0.6833, 0.3901, 0.0712], ["O", 0.2715, 0.2888, 0.6365], ["P", 0.2504, 0.3518, 0.9354], ["P", 0.6871, 0.4704, 0.961], ["Hf", 0.9467, 0.6269, 0.9795], ["P", 0.6636, 0.7267, 0.9947], ["O", 0.011, 0.9603, 0.4357], ["O", 0.1867, 0.435, 0.837], ["O", 0.2777, 0.0721, 0.3671], ["O", 0.0768, 0.002, 0.9106], ["O", 0.0859, 0.8302, 0.6072], ["O", 0.8964, 0.1153, 0.3032], ["O", 0.4186, 0.207, 0.1921], ["O", 0.4852, 0.1551, 0.6576], ["O", 0.8743, 0.672, 0.1536], ["O", 0.3662, 0.3029, 0.8789], ["P", 0.9131, 0.2169, 0.2133], ["Hf", 0.5826, 0.993, 0.6085], ["O", 0.4998, 0.6361, 0.7408], ["O", 0.2683, 0.4184, 0.0507], ["P", 0.5072, 0.5661, 0.6268], ["O", 0.7546, 0.7726, 0.3285], ["O", 0.6977, 0.0392, 0.7516], ["O", 0.9004, 0.2916, 0.5597], ["O", 0.5474, 0.7813, 0.9495], ["O", 0.6769, 0.3418, 0.4183], ["O", 0.1509, 0.2591, 0.9643], ["O", 0.4099, 0.9179, 0.2301], ["O", 0.6435, 0.0329, 0.2995], ["O", 0.0557, 0.6129, 0.8229], ["O", 0.4591, 0.0254, 0.4815], ["O", 0.0282, 0.4924, 0.0581], ["O", 0.0552, 0.2464, 0.2322], ["O", 0.6265, 0.8586, 0.4845], ["O", 0.0434, 0.5096, 0.3053], ["O", 0.4867, 0.4064, 0.2546], ["O", 0.6308, 0.5927, 0.0184], ["Hf", 0.7781, 0.958, 0.3809], ["Hf", 0.836, 0.1562, 0.667], ["O", 0.6391, 0.5751, 0.5641], ["O", 0.6045, 0.4314, 0.8637], ["O", 0.0474, 0.7683, 0.0085], ["Hf", 0.1063, 0.0804, 0.3313], ["O", 0.8433, 0.3285, 0.2401], ["Hf", 0.0969, 0.2981, 0.6097], ["Hf", 0.6703, 0.4155, 0.2555], ["O", 0.466, 0.7147, 0.2885], ["Hf", 0.0035, 0.1575, 0.9235], ["O", 0.1244, 0.1787, 0.4914], ["O", 0.8871, 0.528, 0.4781], ["O", 0.0799, 0.6547, 0.4626], ["O", 0.0968, 0.4447, 0.5112], ["Hf", 0.5995, 0.6972, 0.4131], ["O", 0.6732, 0.5704, 0.3123], ["O", 0.244, 0.0434, 0.6716], ["O", 0.6993, 0.2906, 0.6796], ["P", 0.1891, 0.5727, 0.8026], ["O", 0.7557, 0.0652, 0.5308]]}, "run_times": ["r²SCAN and HSE06 on the channel's crystal in our DFT code (4 atoms): 11 s on 16 vCPUs (Intel Xeon).", "melt, quench and vibrations of the glass with PET-MAD, 6 runs (96 atoms): 1,953 to 2,842 s each on 4 vCPUs (AMD EPYC).", "r²SCAN relaxation of the glass in our DFT code, 6 runs (96 atoms): 174 to 412 s each on 16 vCPUs (AMD EPYC, Intel Xeon).", "levels of the glass in our DFT code, once with HSE06 and twice with dielectric-dependent PBE0, 6 runs (96 atoms): 383 to 641 s each on 16 vCPUs (AMD EPYC, Intel Xeon).", "melt and quench of the insulator on the channel with PET-MAD, 10 runs (289 atoms): 849 to 1,989 s each on 16 vCPUs (AMD EPYC, Intel Xeon).", "r²SCAN relaxation of the stack in our DFT code, 10 runs (379 atoms): 580 to 1,267 s each on 16 vCPUs (Intel Xeon)."]}